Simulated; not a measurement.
{"formula": "LaI3", "space_group": "Cmcm", "property": "orbital make-up of the electronic states", "method": {"name": "r²SCAN+rVV10, with Löwdin's projections of the states", "program": "our DFT code", "known_error": "In our tests on 61 crystals, our DFT code and VASP agreed within 0.05 eV on a centre and 1 point on a share nine times in ten, but another choice of orbitals often changes a share by 10 to 60% of itself, and typically moves a centre by 0.1 eV, or by 0.3 for an early metal's d and 0.7 for a metal's p."}, "notes": ["Our DFT code projects the states on free atoms' orbitals, made orthogonal by Löwdin's method, and our own script averages over energy, so counts and shares are approximate.", "A shell's centre is the mean energy of the middle 80% of its filled states, over all its element's atoms, and its marks are the means around their 10% and 90% points. Its count includes its share of the bonds, so a formally empty shell has one too.", "Energies are from the valence-band top, and states are counted down to −12 eV, or −17 for La 5d and I 5p. A shell may have gaps between its marks, so its centre is a mean and needn't be a level. Weight in a distant band can pull a mark far out, and the centre too.", "The shares of the highest filled and the lowest empty state are means over any states that are degenerate with them. Those within 0.3 eV can differ, since a flatter band nearby can outweigh that state.", "The rest of the states lies in shells that aren't named, such as most elements' outer s, or in no orbital, as between the atoms. Most metals' empty p shells aren't projected on, so their neighbours' counts and shares take in part of that weight.", "The d shell of La is wide enough to take in part of the neighbours' states, so its weight in the filled states can be too high.", "The f shell of La is empty in the free atom, so its count is mixed in from other states, and its weight in the filled states depends much on the projection.", "r²SCAN puts the empty f levels of La too low, so their share of the lowest empty states can be too high.", "These states are calculated without spin–orbit coupling, which would split I 5p.", "The remaining notes are on the crystal's structure and ground state.", "The gap of a halide in r²SCAN+rVV10 is typically 25 to 35% too narrow, by our tests.", "With spin–orbit coupling a gap in r²SCAN+rVV10 is usually too narrow, so it needn't be nearer the real one than the gap without."], "values": {"filled_shells": {"La 5d": {"electrons_per_atom": 1.8, "centre_eV": null, "lower_mark_eV": null, "upper_mark_eV": -1.1}, "La 4f": {"electrons_per_atom": 0.2, "centre_eV": -1.45, "lower_mark_eV": -3.0, "upper_mark_eV": -0.6}, "I 5p": {"electrons_per_atom": 5.3, "centre_eV": -1.92, "lower_mark_eV": -3.3, "upper_mark_eV": -0.8}}, "shares_within_0.3_eV_of_the_valence_band_top_percent": {"I 5p": 96, "La 4f": 1, "La 5d": 1, "the rest": 2}, "shares_within_0.3_eV_of_the_conduction_band_bottom_percent": {"La 5d": 52, "La 4f": 34, "I 5p": 8, "the rest": 6}, "shares_of_the_highest_filled_state_percent": {"I 5p": 97, "La 5d": 1, "the rest": 1}, "shares_of_the_lowest_empty_state_percent": {"La 5d": 70, "La 4f": 12, "I 5p": 11, "the rest": 7}}, "structure": {"cell": {"a": 4.43, "b": 14.004, "c": 10.072}, "sites": [["La", "4c", 0, 0.243, 0.25], ["I", "4c", 0, 0.5789, 0.25], ["I", "8f", 0, 0.144, 0.5645]], "relaxed_in": "r²SCAN+rVV10", "starting_structure": "a calculated one from the Materials Project"}, "ground_state": {"method": "r²SCAN+rVV10", "program": "our DFT code", "energy_above_hull_meV_per_atom": 0, "magnetic_order": "none"}, "notes_on_the_results": {"notes": ["Part of La 5d lies far down, among the s bands, which pull its lower mark down to −10.3 eV, and can pull its centre too, which comes out at −2.89 eV, so neither is given as a value."]}, "run_times": {"this_property": ["Our DFT code, r²SCAN+rVV10 single point with density of states (8 atoms, 108 k-points, 1,014-point k-mesh for the density of states): 30 s on 16 vCPUs (AMD EPYC)."]}}